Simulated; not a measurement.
{"formula": "C14H8Cu2N14", "space_group": "P2_1/c", "property": "relaxed structure and formation energy", "method": {"name": "r²SCAN+rVV10", "program": "dft", "known_error": "On molecular and organic crystals with hydrogen in our tests, none with a Hubbard U, it put 14 formation energies 0.1 eV per atom below their measured enthalpies, and made volumes 5% too small, on average. Its competing phases and elements may have used any of our builds. Put on one zero, their energies agreed within 0.13 meV per atom in nine of ten, but about one magnetic run in fifty ended in another state."}, "notes": ["DFT took every step of the relaxation. No distortion of lower symmetry was looked for, except any that an order of spins or orbitals brings, so the crystal may be unstable against one.", "The hull is built from a list of measured and predicted phases of these elements, in the same method. Most of those were relaxed by a learned potential and then loosely by DFT, which in a few left the potential's cell as it was.", "In our tests the cohesive energies of 22 transition metals missed by 0.4 eV per atom on average, and a compound carries its elements' errors in proportion.", "The formation energy leaves out zero-point energy, which matters with so much hydrogen.", "An organic compound can lie far above the hull and still keep, since its bonds change only over high barriers.", "The groups are judged by their atoms' distances, and leave out bonds to metals.", "A label such as C1 counts that element's sites, in the structure's order.", "The formation energy is relative to fcc Cu, graphite, N₂ molecules and H₂ molecules.", "Our list of phases has no other structure of this formula, so none was compared.", "Without a U, the gap in r²SCAN+rVV10 of a compound with moments on an open d shell can be several times too narrow.", "r²SCAN+rVV10 can choose the wrong magnetic order, or give one to a crystal that really has none."], "caution": "Some of these results are doubtful; see the notes after them.", "structure": {"cell": {"a": 6.787, "b": 9.609, "c": 16.229, "beta": 117.5}, "sites": [["Cu", "4e", 0.161, 0.1572, 0.353], ["C", "4e", 0.074, 0.63, 0.0344], ["C", "4e", 0.1365, 0.5631, 0.9739], ["C", "4e", 0.1475, 0.7252, 0.5666], ["C", "4e", 0.2804, 0.6099, 0.3248], ["C", "4e", 0.3072, 0.1896, 0.7236], ["C", "4e", 0.478, 0.5795, 0.8346], ["C", "4e", 0.4641, 0.1683, 0.0281], ["N", "4e", 0.0627, 0.063, 0.4402], ["N", "4e", 0.1404, 0.6249, 0.2489], ["N", "4e", 0.2352, 0.2273, 0.7726], ["N", "4e", 0.3398, 0.5167, 0.8422], ["N", "4e", 0.359, 0.154, 0.66], ["N", "4e", 0.3683, 0.2384, 0.9631], ["N", "4e", 0.4378, 0.5803, 0.4057], ["H", "4e", -0.0274, 0.152, 0.9828], ["H", "4e", 0.156, 0.7062, 0.6344], ["H", "4e", 0.2477, 0.6122, 0.9519], ["H", "4e", 0.3094, 0.7048, 0.5705]], "relaxed_in": "r²SCAN+rVV10", "before_relaxation": {"source": "a measured one from the Crystallography Open Database", "space_group": "P2_1/c", "cell": {"a": 7.417, "b": 9.686, "c": 15.165, "beta": 115.93}, "sites": [["Cu", "4e", 0.1652, 0.1632, 0.3476], ["C", "4e", 0.0527, 0.6328, 0.0278], ["C", "4e", 0.1122, 0.564, 0.9647], ["C", "4e", 0.1141, 0.7208, 0.5572], ["C", "4e", 0.2518, 0.6246, 0.3286], ["C", "4e", 0.3191, 0.1614, 0.7253], ["C", "4e", 0.4663, 0.553, 0.8266], ["C", "4e", 0.4686, 0.1803, 0.0304], ["N", "4e", 0.0611, 0.0666, 0.4371], ["N", "4e", 0.1005, 0.6357, 0.2642], ["N", "4e", 0.2503, 0.2216, 0.7665], ["N", "4e", 0.3318, 0.5148, 0.8352], ["N", "4e", 0.3609, 0.0859, 0.6675], ["N", "4e", 0.3638, 0.242, 0.9659], ["N", "4e", 0.4262, 0.5987, 0.3976], ["H", "4e", 0.002, 0.1645, 0.9629], ["H", "4e", 0.1887, 0.7157, 0.6265], ["H", "4e", 0.1927, 0.6118, 0.9402], ["H", "4e", 0.1945, 0.6894, 0.5268]]}}, "values": {"formation_energy_eV_per_atom": 0.207, "energy_above_hull_meV_per_atom": 336, "cohesive_energy_eV_per_atom": 5.11, "band_gap_eV": 1.5, "gap_is_direct": false, "least_direct_gap_eV": 1.52, "density_g_per_cm3": 1.77, "volume_Å3_per_atom": 12.35, "magnetic_order": "antiferromagnetic", "kind_of_order_is_decided_in_this_method": true, "net_moment_μB_per_formula_unit": 0.0, "covalent_groups_of_non_metals_per_formula_unit": {"C6H8N2": 1, "C2N3": 4}, "dimensions_of_bonding": 3, "is_polar": false, "nearest_neighbours_Å": {"C–H": 1.08, "C–N": 1.17, "Cu–N": 1.95}, "neighbours": {"Cu": "5 N at 1.95 to 2.12 Å [CuN₅ square pyramid]", "C1": "1 N at 1.34 Å and 2 C at 1.39 and 1.49 Å", "C2": "1 H at 1.08 Å, 1 N at 1.33 Å and 1 C at 1.39 Å (N–C–C 122°)", "C3": "3 H (2 at 1.09 and 1 at 1.10 Å) and 1 C at 1.49 Å", "C4, C5, C6 and C7": "2 N at 1.17 to 1.29 Å (171 to 174° apart)", "N1": "2 C at 1.33 and 1.34 Å (120° apart) and 1 Cu at 2.03 Å", "N2, N3, N4 and N6": "1 C at 1.17 Å and 1 Cu at 1.95 to 2.12 Å (C–N–Cu 158 to 170°)", "N5 and N7": "2 C at 1.28 to 1.29 Å (125 to 130° apart)", "H1, H2, H3 and H4": "1 C at 1.08 to 1.10 Å"}, "lowest_mixture_of_other_formulas": [{"formula": "C3H6N6", "space_group": "P2_1/c", "share_of_atoms": 0.526, "formation_energy_eV_per_atom": -0.23}, {"formula": "C", "share_of_atoms": 0.263}, {"formula": "N2", "space_group": "P4_2/mnm", "share_of_atoms": 0.158, "formation_energy_eV_per_atom": -0.047, "structure_is_from": "the Materials Project"}, {"formula": "Cu", "share_of_atoms": 0.053}], "energy_above_that_mixture_meV_per_atom": 336}, "measured": ["Measured at 298 K: a = 7.417 Å, b = 9.686 Å, c = 15.165 Å and β = 115.93° (Yeung et al., New Journal of Chemistry, 2002; COD 7050803). The relaxed volume is 4.2% smaller. In the measured cell, the relaxed fractional coordinates put the farthest atom 0.83 Å from its measured place."], "notes_on_the_results": {"notes": ["The crystal's relaxation moved far from the starting structure.", "Its cell's a ends 8% shorter than in the measured structure from which it began, which is beyond the usual error.", "Started from a learned potential's guess instead, DFT ends with 76 of the 76 atoms over 0.15 Å from the places that are given, by up to 2.12 Å for H, in a cell that is strained by up to 15%. That is 190 meV lower for all 76 atoms together, though on another k-mesh.", "The band gap is indirect, from Γ to a point near k = (0.29, 0.5, −0.57). The least direct gap lies at Γ. Here k is in the reciprocal axes of the conventional cell."]}, "run_times": {"relaxation_and_ground_state": ["The learned potential PET-MAD, first guess at the structure, which DFT may not use (76 atoms): 87 s on 4 vCPUs (AMD EPYC).", "r²SCAN+rVV10 single point, 46 runs: from 10 s (76 atoms, 12 k-points, light settings) to 1.7 min (76 atoms, 54 k-points, spin-polarised) on 16 vCPUs, summing to 26 min.", "r²SCAN+rVV10 relaxation, 6 runs (76 atoms, spin-polarised): from 19 s (8 k-points, 2 steps) to 2.4 min (12 k-points, 18 steps) on 16 vCPUs (AMD EPYC), summing to 6.3 min.", "r²SCAN+rVV10 single point with band energies, 2 runs (76 atoms, 40 k-points, spin-polarised): 86 s (bands at 15 k-points) and 3.1 min (bands at 47 k-points) on 16 vCPUs (AMD EPYC).", "Together these used 10 vCPU-hours."]}}